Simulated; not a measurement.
{"formula": "Ba2SrBi2", "space_group": "Cmc2_1", "property": "Seebeck coefficient against doping and temperature", "of": {"carriers": "holes"}, "method": {"name": "Boltzmann equation at a constant relaxation time, on HSE06's bands with spin–orbit coupling, as our own script fitted them to its levels and r²SCAN's", "program": "The DFT code and BoltzTraP2 26.3.1", "known_error": "In our tests on 16 doped crystals with gaps under 1 eV in r²SCAN, it missed 66 measured coefficients by 20 μV/K in the median, and nine in ten by under 70. Our checks add no k-points between the lines that a note describes, so a value can occasionally be off by several times what they show, above all where many bands cross near an edge, as in a supercell."}, "notes": ["Each mass is that of one parabolic band with as many holes and the same conductivity or Seebeck coefficient. Those are of the holes alone, and count the undoped crystal's own among them.", "The values without an axis are for grains of all orientations side by side.", "While one sign of carrier conducts, the coefficient depends on how the relaxation time changes with energy, and not on its length. The second set of values has scattering in proportion to the density of states, which in doped crystals missed measurements by more, nearly always falling short, and sometimes had the wrong sign.", "The highest power factor is sought among the dopings of 10¹⁷ to 10²¹ per cm³ that give the coefficient the carriers' own sign, and leave the Fermi level within 0.5 eV of the gap.", "Doping only moves the Fermi level in the static crystal's bands, which is crude at 10²¹ per cm³. Phonon drag and polarons are left out, and whether the crystal can be so doped or so heated isn't calculated.", "The remaining notes are on the crystal's structure and ground state.", "Without spin–orbit coupling, the gap in r²SCAN+rVV10 of a compound of Pb, Bi or Po can be far wider than the real one, as it is in PbTe and Bi₂Te₃.", "With spin–orbit coupling a gap in r²SCAN+rVV10 is usually too narrow, so it needn't be nearer the real one than the gap without."], "caution": "Some of these results are doubtful; see the notes after them.", "values": {"net_doping_per_cm3": [1e+18, 1e+19, 1e+20, 1e+21], "seebeck_coefficient_microvolt_per_K": {"300 K": [443, 254, 96, 31], "600 K": [548, 352, 170, 59], "900 K": [390, 417, 230, 86]}, "seebeck_coefficient_with_scattering_by_density_of_states_microvolt_per_K": {"300 K": [359, 174, 46, -31], "600 K": [469, 274, 96, -32], "900 K": [128, 332, 149, -9]}, "seebeck_coefficient_by_axis_microvolt_per_K": {"a": {"300 K": [474, 282, 111, 44], "600 K": [572, 376, 190, 76], "900 K": [388, 438, 251, 100]}, "b": {"300 K": [414, 228, 91, 57], "600 K": [555, 362, 196, 88], "900 K": [180, 444, 267, 120]}, "c": {"300 K": [425, 235, 80, -15], "600 K": [521, 325, 140, 2], "900 K": [446, 382, 191, 34]}}, "conductivity_over_relaxation_time_1e18_per_ohm_m_s": {"300 K": [0.049, 0.47, 3.7, 13], "600 K": [0.033, 0.32, 2.7, 12], "900 K": [0.027, 0.21, 1.9, 10]}, "conductivity_over_relaxation_time_by_axis_1e18_per_ohm_m_s": {"a": {"300 K": [0.057, 0.57, 5.6, 25], "600 K": [0.048, 0.47, 4.3, 23], "900 K": [0.045, 0.35, 3.2, 20]}, "b": {"300 K": [0.011, 0.095, 0.61, 4.3], "600 K": [0.0064, 0.062, 0.52, 3.6], "900 K": [0.0073, 0.046, 0.42, 3.1]}, "c": {"300 K": [0.079, 0.73, 5.0, 9.3], "600 K": [0.045, 0.43, 3.4, 8.5], "900 K": [0.03, 0.25, 2.1, 7.4]}}, "undoped_seebeck_coefficient_microvolt_per_K": {"600 K": -343, "900 K": -313}, "undoped_seebeck_coefficient_with_scattering_by_density_of_states_microvolt_per_K": {"600 K": -584, "900 K": -440}, "undoped_seebeck_coefficient_by_axis_microvolt_per_K": {"a": {"600 K": -421, "900 K": -335}, "b": {"600 K": -667, "900 K": -486}, "c": {"600 K": -12, "900 K": -161}}, "undoped_conductivity_over_relaxation_time_1e18_per_ohm_m_s": {"600 K": 0.00073, "900 K": 0.023}, "undoped_conductivity_over_relaxation_time_by_axis_1e18_per_ohm_m_s": {"a": {"600 K": 0.0012, "900 K": 0.041}, "b": {"600 K": 0.00033, "900 K": 0.011}, "c": {"600 K": 0.00061, "900 K": 0.018}}, "undoped_carriers_of_each_sign_per_cm3": {"600 K": 6600000000000000.0, "900 K": 2.7e+17}, "fermi_level_below_the_valence_band_top_eV": {"300 K": [-0.07, 0.0, 0.09, 0.28], "600 K": [-0.21, -0.08, 0.05, 0.26], "900 K": [-0.38, -0.2, -0.01, 0.22]}, "conductivity_mass_in_electron_masses": {"300 K": [0.58, 0.6, 0.76, 2.2], "600 K": [0.86, 0.87, 1.0, 2.4], "900 K": [1.3, 1.3, 1.5, 2.7]}, "seebeck_mass_in_electron_masses": {"300 K": [0.68, 0.7, 0.74, 1.0], "600 K": [0.76, 0.77, 0.79, 1.0], "900 K": [0.87, 0.87, 0.89, 1.0]}, "highest_power_factor_over_relaxation_time_1e10_W_per_m_K2_s": {"300 K": 4.0, "600 K": 7.9, "900 K": 11}, "doping_at_that_power_factor_per_cm3": {"300 K": 4e+19, "600 K": 1e+20, "900 K": 2e+20}, "seebeck_coefficient_at_that_power_factor_microvolt_per_K": {"300 K": 149, "600 K": 167, "900 K": 172}, "gap_of_these_bands_eV": 0.88}, "structure": {"cell": {"a": 5.279, "b": 19.91, "c": 8.606}, "sites": [["Ba", "4a", 0, 0.0363, 0], ["Ba", "4a", 0, 0.2001, 0.3322], ["Sr", "4a", 0, 0.4014, 0.1591], ["Bi", "4a", 0, 0.1819, 0.7616], ["Bi", "4a", 0, 0.4365, 0.7822]], "relaxed_in": "r²SCAN+rVV10", "starting_structure": "a calculated one from the Alexandria database"}, "ground_state": {"method": "r²SCAN+rVV10", "program": "dft", "energy_above_hull_meV_per_atom": 34, "magnetic_order": "none"}, "notes_on_the_results": {"notes": ["The bands are r²SCAN's, corrected by a fit to HSE06's own levels at 48 k-points. Near the edges the fit misses a point that is left out of it by about 12 meV, on average.", "The bands have a gap of 0.88 eV, against a gap of 0.76 eV in r²SCAN with spin–orbit coupling. HSE06 was made self-consistent on a thin k-mesh, which can widen a narrow gap by about 0.05 eV.", "Within 0.3 eV of their top, the valence bands have maxima at Γ (one valley), at the zone-boundary point k = (0, 1, 0) (one valley, in one spin–orbit branch, 0.07 eV lower) and at Γ (one valley, 0.23 eV lower). Here k is in the reciprocal axes of the conventional cell. Valleys with a barrier of under 15 meV between them count as one. Where the coupling parts the spins, a valley that is named for a point may lie beside it. Where two bands cross, the interpolation can make the crossing look like a valley.", "The sums count the calculated bands' states within 1.2 eV of the band edges, with BoltzTraP2's limit on the Fermi function's argument (fd._FD_XMAX) set to 60. For the second set, our script finds the mean squared velocity at each energy in bins of 0.005 meV, on up to eight randomly shifted k-meshes.", "BoltzTraP2 interpolated the bands from 189 k-points that symmetry leaves distinct, and misses further points near the edges by about 4 meV. The crystal's lattice planes lie up to 10.0 Å apart, so each k-point near a band edge was put on a line of 16 across the zone, at right angles to those planes. As a check, the sums were repeated with lines of half as many, and with a Fourier series that is smoother from one line to the next, each time with other random shifts. That changes the given tables of Seebeck coefficients and conductivities by 5% or less, with a coefficient's size taken as at least 86 μV/K and at most 500.", "The undoped crystal's own electrons and holes change the coefficient by 10 μV/K or more up to 10¹⁸ per cm³ at 900 K, and the second set's often at heavier doping and lower temperature too. Those values hang on the gap, and on giving electrons and holes the same relaxation time.", "The undoped values hang on the gap, and the coefficient above all on the assumption that electrons and holes have the same relaxation time. At 600 K they hold only for a perfect crystal, since a real one's defects can outnumber so few carriers. At 300 K so few carriers cross the gap that they aren't given."]}, "run_times": {"this_property": ["r²SCAN single point, 2 runs (10 atoms): 18 s (24 k-points) and 30 s (120 k-points) on 4 vCPUs (AMD EPYC).", "r²SCAN single point with band energies (10 atoms, 24 k-points, bands at 49 k-points): 18 s on 16 vCPUs (AMD EPYC).", "r²SCAN single point with band energies (10 atoms, 24 k-points, bands at 8 k-points): 13 s on 4 vCPUs (AMD EPYC).", "r²SCAN+SOC single point with band energies, 5 runs (10 atoms, 24 k-points): from 13 s (bands at 6 k-points) to 56 s (bands at 45 k-points) on 16 vCPUs (AMD EPYC), summing to 2.4 min.", "Gaussian-process model of a hybrid's correction to the bands, 4 runs: 1 to 3 s each on 4 vCPUs (Intel Xeon), summing to 8 s.", "HSE06+SOC single point with band energies, 3 runs (10 atoms, 10 k-points, light settings): from 3.1 min (bands at 12 k-points) to 4.8 min (bands at 18 k-points) on 16 vCPUs (AMD EPYC), summing to 11 min.", "r²SCAN+SOC single point with band energies, 2 runs (10 atoms, 24 k-points, bands at 66 k-points): 1.8 to 1.9 min each on 16 vCPUs (Intel Xeon).", "BoltzTraP2, band interpolation and Boltzmann transport, 3 runs (10 atoms, 22 bands): from 13 s (110 irreducible k-points) to 15 s (189 irreducible k-points) on 4 vCPUs (Intel Xeon), summing to 42 s.", "BoltzTraP2, band interpolation and search for valleys (10 atoms, 22 bands, 63 irreducible k-points): 3 s on 4 vCPUs (Intel Xeon).", "Together these used 4.9 vCPU-hours."]}}